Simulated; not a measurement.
{"formula": "La4As3O4", "space_group": "Amm2", "property": "surface energy and work function", "of": {"face": "(1 0 0)", "terminations": ["LaO, with As at 1.94 Å beneath it as cut", "As, with LaO at 0.14 Å beneath it as cut"]}, "method": {"name": "r²SCAN on a slab", "program": "dft", "known_error": "In our r²SCAN tests, work functions were 0.2 eV too low on average and up to 0.7 (37 faces of 16 crystals), and five elements' mean surface energies within 21% of measurement; compounds' are untested."}, "notes": ["The surface stress is rough: in our test on one face of a metal, it went from 0.8 to 1.9 N/m with the mesh and the thickness.", "The slab's two sides differ, so its energy and stress are their means, and any pair of numbers is in the order of the terminations.", "The slab is bare and stoichiometric. A learned potential (PET-OMat) chose its cut and starting positions, from which r²SCAN relaxed it, with its middle held. A reconstruction may have been missed, and no other thickness was tried."], "values": {"mean_surface_energy_J_per_m2": 0.78, "work_function_eV": [1.75, 3.64], "mean_tensile_surface_stress_averaged_over_directions_N_per_m": 0.5, "outer_atoms_move_out_from_slab_middle_A": [{"La": -0.26, "O": -0.04}, {"As": -0.12}]}, "structure": {"cell": {"a": 8.21, "b": 4.137, "c": 13.882}, "sites": [["La", "2a", 0, 0, 0], ["La", "2b", 0.5, 0, 0.0103], ["La", "4c", 0.2418, 0, 0.678], ["As", "2a", 0, 0, 0.2995], ["As", "4c", 0.2633, 0, 0.3721], ["O", "2a", 0, 0, 0.5864], ["O", "2b", 0.5, 0, 0.6015], ["O", "4c", 0.2503, 0, 0.094]], "relaxed_in": "r²SCAN", "starting_structure": "a guess, made by putting other elements into another crystal's structure, and relaxing or resizing it with learned potentials", "slab": {"atoms": 22, "thickness_A": 16.4, "surface_cell": {"a": 4.14, "b": 7.24, "gamma": 73.4}}}, "ground_state": {"method": "r²SCAN", "program": "dft", "energy_above_hull_meV_per_atom": 0, "magnetic_order": "none"}, "notes_on_the_results": {"notes": ["The cut breaks 7.0 La–As (3.43 Å) and 7.0 La–O (2.36 to 2.37 Å) bonds per nm², for the two new faces together.", "Another cut of this face gives 0.75 J/m²."]}, "run_times": {"this_property": ["The learned potential PET-OMat, first guess at the structure, which DFT may not use (11 atoms): 10 s on 4 vCPUs (AMD EPYC).", "The learned potential PET-OMat, screening and relaxations of candidate slabs, 3 runs (at most 112 atoms): from 82 s (1 face) to 5.4 min (14 faces) on 16 vCPUs (AMD EPYC), summing to 8.3 min.", "r²SCAN relaxation in a fixed cell, 4 runs (cell with vacuum): from 78 s (22 atoms, 45 k-points, 7 steps) to 2.3 min (44 atoms, 27 k-points, 6 steps) on 16 vCPUs, summing to 6.7 min.", "r²SCAN single point, 8 runs: from 28 s (11 atoms, 896 k-points) to 2.4 min (44 atoms, 42 k-points, cell with vacuum) on 16 vCPUs, summing to 10 min.", "r²SCAN single point with band energies (44 atoms, 42 k-points, bands at 14 k-points, cell with vacuum): 2.7 min on 16 vCPUs (Intel Xeon).", "Together these used 7.4 vCPU-hours.", "These runs were for 4 cuts of its faces together."]}}